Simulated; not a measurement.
{"property": "XPS core-level shifts at a defect", "host": "4H-SiC", "formula": "SiC", "space_group": "P6_3mc", "defect": "B on a site of C next to Si on a site of C", "symbol": "B_C–Si_C(-1)", "charge": -1, "series": ["Core-level shifts of B in 4H-SiC", "Core-level shifts of the host's atoms around a guest on a site of C next to Si on a site of C in 4H-SiC"], "method": "Every value is calculated by DFT, and not measured, in the plane-wave PAW program VASP 6.6.1. The cell has 160 sites, on a lattice from r²SCAN in our DFT code, with one mean-value k-point, a cutoff of 410 eV and the PAW files B_GW, C and Si_GW. The start is the lowest state of this charge in an earlier search of many sites, shapes and spins, in r²SCAN and HSE06. Its relaxation is in the meta-GGA r²SCAN, as a closed shell. That state's bonds, charges and core levels are used to choose at most three atoms, within 5.5 Å of the defect. On that structure, r²SCAN, the screened hybrid HSE06 and the GGA PBEsol give each one's binding energy as the difference of two total energies (ΔSCF), without and with a whole core hole. Its electron leaves the cell, the valence electrons relax, and the atoms and the other core electrons are held. The hole has no spin, and there is no spin–orbit coupling. Such an energy holds a constant of the PAW file, so only its shift is given, from a reference in the same supercell. Our own code aligns each cell with the perfect one by its far atoms' core levels, and takes out the potential of a charged defect's images, as Kumagai and Oba's point charges (Phys. Rev. B 89, 195205) in the crystal's calculated static permittivity. Bader charges are from critic2, with the smooth valence density summed in the whole density's basins, so they can differ from all-electron ones. The warm-ups start from neutral atoms' density, which in a charged cell draws a harmless warning from VASP's mixer (BRMIX).", "definitions": "A positive shift is to a higher binding energy. It's that between two peaks of one sample, with one Fermi level, in the limit of few defects. A defect that moves the Fermi level also moves all the peaks together, which isn't counted. A charged defect's own potential is counted, with no screening by free carriers or by a nearby defect of the other sign. The initial-state part is from the Kohn–Sham core level in the ground state, and the screening part is the rest, which is negative where the electrons screen the hole better than at the reference. The final state is the one that an SCF with a closed shell reached, and there are no satellites, widths or intensities. Few atoms lie beside a dilute defect, so a shift doesn't show that its peak could be seen. A small v is a vacancy.", "lab_check": "This method missed its lab check, whose mark was a mean miss of 25%. On 36 shifts of a host's atom with one or two known bonds changed, r²SCAN's mean miss was 0.63 eV, or 56% of the measured shifts' mean size (59% in HSE06 and 52% in PBEsol). Of the 34 that were measured at 0.3 eV or more, it gave 33 the right sign and 1 almost no shift, but it gave the smaller shift of Si–H in silicon the wrong sign. All are lines of O, C, Si, Ge or As, so no metal's line was checked, and none was measured at a lone defect in a bulk crystal. They are of the same bond at a surface, at an interface or in a film, where its strain, screening and charge differ. Our shift was too large in 13 of the 14 where our defect was charged (mostly O–H), and too small in 15 of the 22 where it was neutral. On 6 shifts between two forms of a guest, mostly in heavily doped or implanted samples, r²SCAN's mean miss was 2.55 eV (89%), with every sign right. Most of that miss is from two shifts in SiO₂ between forms of opposite charge, which it made about 2.5 times too large.", "known_error": "In our tests in r²SCAN, a cell about twice as large moved 35 shifts at 16 charged defects by a mean 0.02 eV (1.5% of their mean size) and at most 0.08, and 12 shifts at 6 neutral ones by a mean 0.04 eV (6%) and at most 0.15, at a deep defect in silicon. A cutoff of 600 eV with harder PAW files for the light elements moved 20 shifts by a mean 0.01 eV (0.7%). Like atoms' core levels in the perfect cells differ by up to 0.04 eV, and mostly by under 0.01, so a shift of under 0.1 eV means little. Searching 61 defects again, with three times the random moves, found a lower state at 7 of their 183 stable charges (4%).", "notes": ["In our test on one pair of gas molecules, the frozen core of this PAW file for B made the B 1s shift 7% larger than all-electron ΔSCF's in PySCF.", "In our tests on a few gas molecules, the frozen core of this PAW file for Si made Si 2p shifts about 10% larger than all-electron ΔSCF's in PySCF with bonds to F or Cl, and about 20% with bonds to O."], "lines": [{"line": "B 1s", "atom": "B2", "which": "the defect's own B", "neighbours_in_r²SCAN": "4 Si at 1.89 to 1.91 Å", "against": "the line of B_Si(-1) in the same crystal", "shift_eV": {"r²SCAN": -3.92, "HSE06": -3.96, "PBEsol": -3.61}, "agreement_between_methods": "The three methods agree on the sign. They span 0.35 eV, or 9% of their mean size.", "parts_in_r²SCAN_eV": {"initial_state": -3.64, "screening": -0.28}, "alignment_and_images_included_in_r²SCAN_eV": 0.14, "reference_sites_in_r²SCAN": [{"neighbours": "4 C at 1.77 to 1.78 Å", "Bader_charge_e": 1.7}]}, {"line": "Si 2p", "atom": "Si1", "which": "part of the defect itself, on no site of Si's own or sharing one", "neighbours_in_r²SCAN": "4 Si at 2.14 to 2.15 Å", "against": "the mean line of Si's sites in the perfect crystal", "shift_eV": {"r²SCAN": -3.61, "HSE06": -3.57, "PBEsol": -3.28}, "agreement_between_methods": "The three methods agree on the sign. They span 0.33 eV, or 9% of their mean size.", "parts_in_r²SCAN_eV": {"initial_state": -3.27, "screening": -0.34}, "alignment_and_images_included_in_r²SCAN_eV": -0.28, "reference_sites_in_r²SCAN": [{"share": 0.5, "neighbours": "4 C at 1.88 to 1.89 Å", "Bader_charge_e": 2.74, "shift_from_the_mean_eV": -0.02}, {"share": 0.5, "neighbours": "4 C at 1.89 to 1.90 Å", "Bader_charge_e": 2.73, "shift_from_the_mean_eV": 0.02}]}, {"line": "C 1s", "atom": "C12", "which": "of the C at and around the defect, the one with the largest initial-state shift, which is on or near a site of its own, 3.1 Å from the nearest part of the defect", "neighbours_in_r²SCAN": "4 Si at 1.85 to 1.89 Å", "against": "the line of C on the same kind of site in the perfect crystal", "shift_eV": {"r²SCAN": -0.56, "HSE06": -0.56, "PBEsol": -0.54}, "shift_from_the_mean_line_of_all_its_sites_eV": {"r²SCAN": -0.53, "HSE06": -0.54, "PBEsol": -0.51}, "agreement_between_methods": "The three methods agree on the sign. They span 0.02 eV, or 4% of their mean size.", "parts_in_r²SCAN_eV": {"initial_state": -0.55, "screening": -0.01}, "alignment_and_images_included_in_r²SCAN_eV": -0.24, "reference_sites_in_r²SCAN": [{"share": 0.5, "neighbours": "4 Si at 1.88 to 1.90 Å", "Bader_charge_e": -2.73, "shift_from_the_mean_eV": -0.03}, {"is_this_atom's": true, "share": 0.5, "neighbours": "4 Si at 1.89 Å", "Bader_charge_e": -2.73, "shift_from_the_mean_eV": 0.03}]}], "structure_in_r²SCAN": {"shape": "One Si lies on a 4-fold site of C, with 4 Si at 2.14 to 2.15 Å. One B lies on a 4-fold site of C, with 4 Si at 1.89 to 1.91 Å. Those two atoms are 3.12 Å apart. The site of C that holds Si is of kind 2 of 2, which has 4 Si at 1.89 Å in the perfect crystal. The site of C that holds B is of kind 2 of 2, which has 4 Si at 1.89 Å in the perfect crystal.", "largest_force_eV_per_Å": 0.02, "triplet_above_the_closed_shell_at_this_structure_and_k_point_eV": 2.25, "nearest_and_most_shifted_atoms": {"columns": "atom, x, y and z (Å from the defect's middle), and initial-state shift (eV; B 1s, C 1s and Si 2p) from its own site in the perfect crystal, or for one of the defect's own atoms from its reference", "rows": ["Si1 -0.791 -1.345 -0.007 -3.27", "B2 0.791 1.345 0.007 -3.64", "Si3 0.772 3.127 0.638 -1.13", "Si4 -0.825 0.664 0.754 -1.64", "Si5 2.317 0.399 0.658 -1.05", "Si6 0.754 1.300 -1.907 -1.02", "Si7 -2.527 -2.381 0.709 -0.92", "Si8 -0.779 -1.358 -2.157 -0.87", "Si9 0.963 -2.355 0.721 -0.95", "C10 3.862 1.299 0.013 -0.47", "C11 2.307 2.196 -2.529 -0.46", "C12 2.312 4.018 0.005 -0.55", "C13 -0.801 3.991 0.007 -0.47", "C14 0.753 3.103 2.550 -0.46", "C15 -0.799 2.190 -2.536 -0.42", "C16 2.308 0.399 2.569 -0.43"]}, "references": {"B_Si(-1)": "One B lies on a 4-fold site of Si, with 4 C at 1.77 to 1.78 Å. The site of Si that holds B is of kind 2 of 2, which has 4 C at 1.89 to 1.90 Å in the perfect crystal."}, "primitive_cell_Å": ["3.0779 0.0000 0.0000", "-1.5390 2.6655 0.0000", "0.0000 0.0000 10.0772"], "supercell_matrix": [[0, 4, 0], [2, -1, -1], [-5, -2, 0]], "nearest_image_Å": 12.3}, "run_times": ["r²SCAN relaxation in VASP, with core levels and a triplet's single point, 2 runs (160 atoms): 277 to 550 s each on 16 vCPUs (AMD EPYC).", "r²SCAN relaxation of the perfect cell in VASP, with core levels and Bader charges (160 atoms): 369 s on 16 vCPUs (AMD EPYC).", "r²SCAN single point in VASP, and its Bader charges in critic2, 3 runs (160 atoms): 208 to 231 s each on 16 vCPUs (AMD EPYC).", "r²SCAN single points without a core hole and with each, in VASP, from a semilocal warm-up, 4 runs (160 atoms): 379 to 752 s each on 16 vCPUs (AMD EPYC, Intel Xeon).", "HSE06 single point without a core hole, in VASP, from a semilocal warm-up, 3 runs (160 atoms): 400 to 651 s each on 16 vCPUs (AMD EPYC, Intel Xeon).", "HSE06 single point with a core hole, in VASP, from a semilocal warm-up, 8 runs (160 atoms): 389 to 1,130 s each on 16 vCPUs (AMD EPYC).", "PBEsol single points without a core hole and with each, in VASP, from a semilocal warm-up, 4 runs (160 atoms): 191 to 322 s each on 16 vCPUs (AMD EPYC).", "PBEsol single point without a core hole, in VASP, from a semilocal warm-up (160 atoms): 72 s on 16 vCPUs (AMD EPYC)."]}